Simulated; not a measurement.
{"formula": "GeAt4O12", "space_group": "P-1", "property": "point defect", "of": {"defect": "Ge on At's site", "site": ["At", "2i", 0.0113, 0.7181, 0.3345]}, "method": {"name": "HSE06 supercell at one k-point, with the atoms held where r²SCAN left them after a search in PBEsol, and corrected for its size", "program": "VASP 6.6.1, with our DFT code for the band gap and the permittivities, and pydefect 0.10.1 for the correction", "known_error": "This sort of defect wasn't checked systematically, but donors' levels deeper than 0.1 eV were 0.3 eV from measured ones on average, and anion vacancies' 0.5 eV."}, "notes": ["This Ge has no valence electron left to give once the defect's charge is −1, so at +1 the further holes are on the host's atoms. Only the nearest neighbours are listed, so longer bonds may be left out.", "The remaining notes are on the crystal's structure and ground state.", "Nearly all the compounds of At from which the hull is built are copies of like elements' compounds, so a missing competing phase is likelier than usual.", "Spin–orbit coupling, left out unless a result names it, is strong in At. In our r²SCAN tests it raised four astatides' formation energies by 0.2 eV per At atom, lowered KAtF₄'s by as much, and narrowed the astatides' gaps by up to 0.9 eV.", "The gap in r²SCAN is typically 20 to 30% too narrow, by our tests.", "With spin–orbit coupling a gap in r²SCAN is usually too narrow, so it needn't be nearer the real one than the gap without."], "caution": "Some of these results are doubtful; see the notes after them.", "values": {"host_band_gap_eV": 3.3, "stable_charges": [1, -1, -3], "further_charges_may_be_stable": true, "transition_levels": [{"charges": "+1/-1", "above_valence_band_eV": 0.84, "below_conduction_band_eV": 2.46}, {"charges": "-1/-3", "above_valence_band_eV": 2.24, "below_conduction_band_eV": 1.07}]}, "structure": {"cell": {"a": 5.065, "b": 6.019, "c": 8.132, "alpha": 88.39, "beta": 87.1, "gamma": 89.83}, "sites": [["Ge", "1a", 0, 0, 0], ["At", "2i", 0.0113, 0.7181, 0.3345], ["At", "2i", 0.4894, 0.7794, 0.728], ["O", "2i", 0.1593, 0.2391, 0.8773], ["O", "2i", 0.1894, 0.0426, 0.1934], ["O", "2i", 0.179, 0.5712, 0.6087], ["O", "2i", 0.2694, 0.1092, 0.5484], ["O", "2i", 0.2723, 0.8001, 0.9319], ["O", "2i", 0.3437, 0.4954, 0.2167]], "relaxed_in": "r²SCAN", "starting_structure": "a guess, made by putting other elements into another crystal's structure, with its cell estimated from like compounds, by learned potentials and a fit to DFT's volumes"}, "ground_state": {"method": "r²SCAN", "program": "our DFT code", "energy_above_hull_meV_per_atom": 58, "magnetic_order": "none"}, "notes_on_the_results": {"notes": ["Charges from +1 to −3 were calculated, in a supercell of 68 atoms whose images lie 10.1 Å apart. There, at one mean-value k-point, away from Γ, VASP relaxed 16 defect structures with PBEsol, and then, with r²SCAN, the best at each charge that the defect held. A relaxation stops, often at its first step in the second functional, once it is predicted to gain under 4 meV more in the first or 8 meV in the second, and that gain is counted. One that runs out of steps may have up to 50 meV left. The size correction (after Kumagai and Oba) uses a static permittivity of 14 to 34 by axis. Of two sites it is on the one that is lowest at a charge of −3, by 1.51 eV in PBEsol. Its other charges were started only there, and on another site its levels may differ.", "VASP then ran HSE06 on five of the defect's structures and on the perfect cell, with the atoms held. Those are the states that were stable in r²SCAN or might become so, and the hybrid hasn't tested any other charge. The valence-band top is the perfect cell's highest level, moved by r²SCAN's step from its k-point to the true top, and the gap of 3.3 eV is HSE06's by our DFT code. These values leave out spin–orbit coupling, which narrows the ground state's gap by 0.44 eV.", "As the Fermi level rises through the gap, the defect's charge goes from +1 to −1, then −3. (+1/−1) lies 0.84 eV above the valence-band top and 2.46 eV below the conduction-band bottom. It takes more than one electron at once (negative U), and there the charge 0 lies 0.46 eV higher. (−1/−3) lies 2.24 eV above the valence-band top and 1.07 eV below the conduction-band bottom. It takes more than one electron at once, but there the charge −2 lies 0.03 eV higher, so near that a negative U isn't shown.", "Counting from the valence-band top, the study from r²SCAN's energies, in the same gap, has (+1/−1) at 0.74 eV; (−1/−2) at 2.23 eV; (−2/−3) at 2.33 eV.", "At a charge of −3, it has 4 O at 1.75 to 1.84 Å, where At had 5 O at 1.98 to 2.39 Å (of which 1 O is now 2.81 Å away), and lies 0.4 Å off the site, and one O atom has moved 1.3 Å towards the defect's site. At a charge of −1, it has 5 O at 1.77 to 2.51 Å, where At had 5 O at 1.98 to 2.39 Å, and lies 0.5 Å off the site. At a charge of +1, it has 5 O at 1.79 to 2.03 Å, where At had 5 O at 1.98 to 2.39 Å (of which 1 O is now 3.05 Å away), and lies 0.7 Å off the site, and one O atom has moved 1.1 Å towards the defect's site, and two O have formed a bond of 1.54 Å.", "At a charge of 0, HSE06 leaves a force of 1.4 eV/Å, net of any in the perfect cell, on an atom of a localised state that misses being stable by 0.46 eV, so that state might gain up to some tenths of an eV by relaxing.", "HSE06 often makes so wide a gap too narrow, by a few tenths of an eV or, in the widest, by over 2 eV, so levels may lie further from one edge or both than is given, and one just inside the true gap may be missed."]}, "run_times": {"this_property": ["Our DFT code, r²SCAN single point (17 atoms, 40 k-points): 19 s on 4 vCPUs (Intel Xeon).", "Our DFT code, HSE06 single point with band energies (17 atoms, 40 k-points, bands at 2 k-points): 2.3 min on 16 vCPUs (Intel Xeon).", "Our DFT code, r²SCAN single point with band energies (17 atoms, 80 k-points, bands at 4 k-points): 17 s on 16 vCPUs (Intel Xeon).", "Our DFT code, r²SCAN DFPT Γ-point phonons, permittivity and Born charges with their ground state (17 atoms, 72 k-points, 384-point k-mesh for the field's response in a reduced basis): 45 min on 16 vCPUs (Intel Xeon).", "pydefect, finite-size charge corrections, 21 runs: 2 to 5 s each on 4 vCPUs, summing to 58 s.", "Its runs, timed or not, include those on the perfect crystal, and the semilocal search for the defect's structures."]}}